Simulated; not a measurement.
{"material": "VB on α-Ga₂O₃(0001)", "family": "contacts to zinc oxide and gallium oxide", "design": {"semiconductor": "alpha-Ga2O3", "face": "(0001)", "contact": "VB"}, "name": "VB on α-Ga₂O₃(0001)", "semiconductor": "alpha-Ga2O3", "semiconductor_face": "(0001)", "contact": "VB", "contact_structure": "relaxed from COD 2107291", "contact_space_group": "Cmcm", "spin": "none, so any magnetic order is left out", "terminating_element": null, "segregated_element": null, "method": "Periodic cells of alternating semiconductor and contact, each with two interfaces and its own orientation of the contact, which takes the strain. The learned potential PET-MAD chose each cell's endings and arrangement. Our DFT code then relaxed all but the semiconductor's middle in r²SCAN (PAW, 480 eV). A barrier joins r²SCAN's Fermi level to the bulk's HSE06 band edges through the electrostatic potential in that middle, with spin–orbit coupling in the valence edge. It and the interface energy are means of the cell's two interfaces. The interface energy is against the bulk semiconductor and the strained contact, whose strain energy is the learned potential's, at the chemical potentials given, which are in the middle of any range that is left free, and against the pure element for any added atoms. That with no reservoir has each cell at the potentials that favour it least, of those that the two crystals allow. A relaxation has settled once its forces are under 0.12 eV/Å and the next step promises under 0.03 eV, or once they are under 0.35 eV/Å and two steps have gained under 0.03 eV.", "check_against_measurements": {"summary": "This method failed its comparison with measurements on such contacts. Against published electron barriers of 28 contacts on ZnO and β-Ga₂O₃, it was 0.57 eV off (root mean square), and 0.28 eV too low on average. The difference between two contacts was 0.75 eV off, which is worse than the 0.25 eV of predicting none, as it makes barriers vary with the metal far more than measured ones do. Compounds and interface energies are unchecked. That comparison came before the search was made to favour stoichiometric faces, and a rerun of most of its cases was still worse than predicting none. The calculated gaps of ZnO and β-Ga₂O₃ are only 2.50 and 4.19 eV, against a measured 3.35 (as quoted in Allen's thesis, University of Canterbury, 2008) and 4.88 (as quoted by Mock et al., Physical Review B 96, 245205, 2017), so hole barriers are probably too low. So these values are this method's, and aren't known to be a real contact's.", "properties": {}}, "notes": ["every interface is clean and at 0 K; the search lets the outer 3 to 4 Å of each crystal mix, which for a reactive metal can take up most or all of the contact, as that may be only 11 Å thick", "the search is short and can miss the lowest arrangement, and the barriers have no image lowering or band bending", "the k-mesh is shifted to leave out the zone's centre, so states at a band's very edge aren't sampled; a negative barrier means that the Fermi level lies in the band, and its size is rough", "VASP supplied the band edges' small steps from the k-mesh to the true extrema, and the spin–orbit shift", "in choosing the cells, any more or less O than a stoichiometric face has was priced at whichever end of the semiconductor's range of chemical potentials favours it least"], "caution": "Some of these results are doubtful; see the notes after them.", "electron_barrier_eV": -0.04, "hole_barrier_eV": 4.66, "hse06_band_gap_eV": 4.62, "interface_energy_J_per_m2": -0.27, "interface_energy_with_no_reservoir_J_per_m2": 3.17, "values_are": "means over the cells", "cells_without_a_result": 0, "barrier_standard_error_eV": 0.25, "barrier_standard_error_is": "from the difference between a cell's two interfaces", "chemical_potentials_against_the_elements_eV": {"Ga": -2.59, "O": -1.72, "V": -0.92, "B": -0.92}, "cells": [{"contact_face": "(110)", "contact_strains_percent": [7.0, -4.7], "area_angstrom2": 64.5, "formula": "B40Ga53O91V50", "electron_barrier_eV": -0.01, "hole_barrier_eV": 4.63, "interface_energy_J_per_m2": -0.48, "rough_electron_barriers_at_the_semiconductors_upper_and_lower_faces_from_the_field_in_its_middle_eV": [0.47, -0.49], "depth_of_the_deepest_atom_whose_bonding_differs_from_the_bulks_angstrom": 5.1, "k_mesh": [6, 2, 1], "largest_force_eV_per_angstrom": 0.086, "relaxation_settled": true, "thickest_mixed_layer_angstrom": 0.0, "contact_atoms": 90, "contact_atoms_over_3.6_angstrom_from_the_semiconductors": 43, "structure_from_the_learned_potential": {"lattice_angstrom": [[4.984, 0.0, 0.0], [-2.492, 12.95, 0.0], [-2.241, 2.746, 35.09]], "species": ["V", "V", "V", "V", "V", "B", "B", "B", "B", "B", "B", "B", "B", "B", "B", "V", "V", "V", "V", "V", "V", "V", "V", "V", "V", "O", "O", "O", "O", "O", "O", "O", "O", "O", "O", "Ga", "Ga", "Ga", "Ga", "Ga", "Ga", "O", "O", "O", "O", "O", "O", "O", "O", "O", "Ga", "Ga", "Ga", "Ga", "Ga", "Ga", "O", "O", "O", "O", "O", "O", "O", "O", "O", "Ga", "Ga", "Ga", "Ga", "Ga", "Ga", "O", "O", "O", "O", "O", "O", "O", "O", "O", "Ga", "Ga", "Ga", "Ga", "Ga", "Ga", "O", "O", "O", "O", "O", "O", "O", "O", "O", "Ga", "Ga", "Ga", "Ga", "Ga", "Ga", "O", "O", "O", "O", "O", "O", "O", "O", "O", "Ga", "Ga", "Ga", "Ga", "Ga", "Ga", "O", "O", "O", "O", "O", "O", "O", "O", "O", "Ga", "Ga", "Ga", "Ga", "Ga", "Ga", "O", "O", "O", "O", "O", "O", "O", "O", "O", "Ga", "Ga", "Ga", "Ga", "Ga", "Ga", "O", "O", "O", "O", "O", "O", "O", "O", "O", "Ga", "Ga", "Ga", "Ga", "Ga", "O", "O", "O", "O", "O", "O", "O", "O", "O", "V", "V", "V", "V", "V", "V", "V", "V", "V", "V", "B", "B", "B", "B", "B", "B", "B", "B", "B", "B", "V", "V", "V", "V", "V", "V", "V", "V", "V", "V", "B", "B", "B", "B", "B", "B", "B", "B", "B", "B", "V", "V", "V", "V", "V", "V", "V", "V", "V", "V", "B", "B", "B", "B", "B", "B", "B", "B", "B", "B", "V", "V", "V", "V", "V"], "cartesian_positions_angstrom": [[0.579, 11.039, -15.46], [2.096, 8.438, -15.447], [3.566, 5.857, -15.408], [1.572, 0.683, -15.398], [0.069, 3.275, -15.362], [-1.123, 9.831, -14.681], [2.318, 12.408, -14.649], [0.36, 7.251, -14.604], [1.832, 4.65, -14.585], [3.274, 2.039, -14.544], [0.367, 9.068, -14.302], [-0.167, 1.261, -14.282], [1.857, 6.484, -14.22], [-1.149, 11.659, -14.24], [3.327, 3.881, -14.135], [2.13, 10.355, -13.617], [-1.348, 7.84, -13.474], [0.09, 5.283, -13.461], [3.114, -0.012, -13.444], [1.52, 2.724, -13.334], [4.232, 2.512, -12.633], [1.266, 8.028, -12.621], [-0.326, 10.352, -12.616], [2.584, 5.343, -12.566], [-2.085, 12.884, -12.527], [1.382, 11.432, -12.206], [2.939, 9.183, -12.125], [-0.792, 6.34, -12.02], [0.987, 4.382, -11.89], [3.623, 0.826, -11.75], [1.039, 1.678, -11.593], [0.559, 9.288, -11.246], [1.77, 6.766, -11.174], [-1.242, 11.508, -11.168], [3.599, 3.26, -10.991], [2.182, 10.254, -10.631], [0.226, 5.818, -10.46], [2.522, 1.684, -10.436], [-0.061, 2.966, -9.687], [-0.227, 11.582, -9.609], [2.542, 7.25, -9.54], [1.601, 11.52, -9.264], [-0.642, 7.183, -9.238], [1.689, 2.876, -9.07], [1.653, 0.293, -9.055], [3.961, 1.491, -9.005], [-0.684, 4.63, -9.005], [1.776, 8.838, -9.009], [1.572, 5.766, -8.91], [-1.032, 10.067, -8.944], [0.037, 8.68, -8.178], [4.909, 0.033, -8.173], [2.545, 4.341, -8.104], [2.449, 1.449, -7.542], [2.542, 10.036, -7.548], [0.06, 5.75, -7.494], [-1.748, 11.671, -6.846], [0.942, 12.939, -6.82], [3.262, 3.019, -6.81], [0.793, 7.349, -6.804], [0.782, 9.983, -6.808], [3.284, 5.664, -6.775], [0.719, 1.338, -6.781], [-1.48, 8.587, -6.784], [1.004, 4.3, -6.727], [2.511, 7.197, -5.875], [-0.004, 11.511, -5.904], [-0.008, 2.879, -5.879], [2.48, 4.315, -5.271], [0.007, 8.631, -5.312], [4.983, 0.001, -5.309], [-0.758, 4.192, -4.529], [1.728, 5.893, -4.526], [-0.964, 7.19, -4.52], [1.744, 8.517, -4.535], [-0.768, 10.205, -4.552], [1.52, 11.507, -4.536], [-0.752, 12.826, -4.544], [4.208, 1.565, -4.539], [1.515, 2.864, -4.516], [0.0, 5.755, -3.657], [2.492, 10.072, -3.657], [2.492, 1.439, -3.657], [2.492, 7.194, -3.064], [0.0, 11.511, -3.064], [0.0, 2.878, -3.064], [3.249, 8.761, -2.24], [0.757, 7.066, -2.24], [3.471, 5.755, -2.24], [3.249, 0.128, -2.24], [-1.736, 11.382, -2.24], [0.979, 10.072, -2.24], [0.757, 4.445, -2.24], [3.249, 2.75, -2.24], [0.979, 1.439, -2.24], [0.0, 8.633, -1.417], [0.0, 0.0, -1.417], [2.492, 4.316, -1.417], [0.0, 5.755, -0.823], [2.492, 10.072, -0.823], [2.492, 1.439, -0.823], [1.736, 5.627, 0.0], [-0.757, 7.322, 0.0], [1.513, 8.633, 0.0], [-0.757, 9.944, 0.0], [1.736, 11.639, 0.0], [-0.979, 12.95, 0.0], [4.228, 1.311, 0.0], [1.736, 3.006, 0.0], [4.005, 4.316, 0.0], [2.492, 7.194, 0.823], [0.0, 11.511, 0.823], [0.0, 2.878, 0.823], [0.0, 8.633, 1.417], [2.492, 12.95, 1.417], [2.492, 4.316, 1.417], [0.757, 10.2, 2.24], [3.249, 8.505, 2.24], [0.979, 7.194, 2.24], [0.757, 1.567, 2.24], [0.757, 12.821, 2.24], [-1.513, 11.511, 2.24], [3.249, 5.884, 2.24], [0.757, 4.188, 2.24], [3.471, 2.878, 2.24], [2.492, 10.072, 3.064], [2.492, 1.439, 3.064], [0.0, 5.755, 3.064], [2.492, 7.194, 3.657], [0.0, 11.511, 3.657], [0.0, 2.878, 3.657], [-0.736, 7.12, 4.492], [1.742, 8.763, 4.549], [-0.983, 10.106, 4.562], [1.715, 11.346, 4.558], [1.715, 0.064, 4.638], [4.014, 1.409, 4.482], [1.725, 2.673, 4.53], [-0.784, 4.426, 4.427], [1.534, 5.786, 4.488], [-0.005, 8.643, 5.301], [2.435, 12.938, 5.261], [2.534, 4.279, 5.444], [2.492, 10.019, 5.939], [2.453, 1.466, 5.933], [0.048, 5.751, 5.802], [0.984, 4.352, 6.556], [3.373, 5.56, 6.606], [1.019, 12.974, 6.716], [3.275, 2.898, 6.745], [-1.522, 8.574, 6.76], [0.751, 9.877, 6.812], [-1.759, 11.581, 6.957], [0.795, 7.262, 6.926], [0.804, 1.343, 7.111], [-0.014, 3.09, 7.37], [0.043, 11.49, 7.34], [2.553, 6.936, 7.377], [-0.166, 8.444, 8.197], [4.906, 0.007, 8.229], [-1.274, 6.948, 8.877], [0.956, 11.827, 8.963], [0.266, 3.838, 9.047], [-1.295, 9.509, 9.425], [1.178, 8.836, 9.454], [-1.486, 12.284, 9.739], [4.249, 1.337, 9.751], [1.256, 6.487, 9.948], [2.901, 4.219, 9.98], [-0.486, 5.347, 10.283], [2.8, 7.937, 10.332], [2.613, 0.213, 10.366], [0.808, 2.765, 10.406], [1.336, 10.491, 10.43], [-1.02, 10.537, 11.033], [3.44, 2.762, 11.165], [0.545, 7.875, 11.195], [2.023, 5.306, 11.242], [0.071, 0.203, 11.247], [-1.236, 6.692, 11.948], [1.772, 1.513, 11.978], [0.257, 4.107, 11.996], [0.774, 11.912, 11.988], [2.261, 9.299, 12.02], [-1.211, 8.523, 12.298], [2.292, 11.13, 12.335], [0.252, 5.91, 12.383], [1.758, 3.329, 12.389], [3.286, 0.773, 12.391], [0.525, 9.901, 13.14], [2.021, 7.304, 13.149], [0.038, 2.127, 13.174], [-0.945, 12.498, 13.167], [3.519, 4.71, 13.19], [1.623, 12.474, 14.004], [-1.872, 9.885, 13.981], [-0.394, 7.292, 13.994], [2.61, 2.117, 14.016], [1.108, 4.703, 14.016], [0.868, 0.883, 14.827], [-0.129, 11.237, 14.813], [1.356, 8.648, 14.811], [-0.634, 3.472, 14.837], [2.851, 6.064, 14.832], [0.892, 2.722, 15.195], [2.394, 0.128, 15.185], [1.393, 10.479, 15.167], [-0.607, 5.314, 15.197], [2.882, 7.897, 15.178], [2.631, 4.083, 16.012], [4.129, 1.488, 15.996], [-1.848, 11.84, 15.983], [1.135, 6.668, 16.001], [-0.358, 9.248, 15.986], [0.732, 11.831, 16.827], [2.223, 9.24, 16.834], [-1.271, 6.659, 16.854], [1.724, 1.482, 16.837], [0.223, 4.077, 16.85], [-0.021, 0.24, 17.628], [-1.017, 10.595, 17.633], [0.47, 8.01, 17.656], [3.461, 2.845, 17.658], [1.964, 5.432, 17.675], [0.001, 2.09, 18.006], [-0.986, 12.437, 17.986], [0.506, 9.841, 17.999], [3.492, 4.684, 18.036], [1.995, 7.26, 18.029], [1.73, 3.447, 18.83], [3.25, 0.853, 18.803], [2.26, 11.195, 18.806], [0.249, 6.038, 18.867], [-1.239, 8.616, 18.846]]}, "structure_relaxed_in_r2scan": {"lattice_angstrom": [[4.984, 0.0, 0.0], [-2.492, 12.95, 0.0], [-2.201, 2.716, 35.094]], "species": ["V", "V", "V", "V", "V", "B", "B", "B", "B", "B", "B", "B", "B", "B", "B", "V", "V", "V", "V", "V", "V", "V", "V", "V", "V", "O", "O", "O", "O", "O", "O", "O", "O", "O", "O", "Ga", "Ga", "Ga", "Ga", "Ga", "Ga", "O", "O", "O", "O", "O", "O", "O", "O", "O", "Ga", "Ga", "Ga", "Ga", "Ga", "Ga", "O", "O", "O", "O", "O", "O", "O", "O", "O", "Ga", "Ga", "Ga", "Ga", "Ga", "Ga", "O", "O", "O", "O", "O", "O", "O", "O", "O", "Ga", "Ga", "Ga", "Ga", "Ga", "Ga", "O", "O", "O", "O", "O", "O", "O", "O", "O", "Ga", "Ga", "Ga", "Ga", "Ga", "Ga", "O", "O", "O", "O", "O", "O", "O", "O", "O", "Ga", "Ga", "Ga", "Ga", "Ga", "Ga", "O", "O", "O", "O", "O", "O", "O", "O", "O", "Ga", "Ga", "Ga", "Ga", "Ga", "Ga", "O", "O", "O", "O", "O", "O", "O", "O", "O", "Ga", "Ga", "Ga", "Ga", "Ga", "Ga", "O", "O", "O", "O", "O", "O", "O", "O", "O", "Ga", "Ga", "Ga", "Ga", "Ga", "O", "O", "O", "O", "O", "O", "O", "O", "O", "V", "V", "V", "V", "V", "V", "V", "V", "V", "V", "B", "B", "B", "B", "B", "B", "B", "B", "B", "B", "V", "V", "V", "V", "V", "V", "V", "V", "V", "V", "B", "B", "B", "B", "B", "B", "B", "B", "B", "B", "V", "V", "V", "V", "V", "V", "V", "V", "V", "V", "B", "B", "B", "B", "B", "B", "B", "B", "B", "B", "V", "V", "V", "V", "V"], "cartesian_positions_angstrom": [[0.558, 11.048, -15.456], [2.083, 8.451, -15.434], [3.564, 5.867, -15.405], [1.557, 0.685, -15.4], [0.053, 3.274, -15.358], [-1.148, 9.853, -14.68], [2.294, 12.432, -14.643], [0.344, 7.277, -14.607], [1.821, 4.679, -14.587], [3.246, 2.063, -14.563], [0.348, 9.085, -14.314], [-0.177, 1.281, -14.282], [1.848, 6.501, -14.229], [-1.165, 11.69, -14.238], [3.316, 3.896, -14.146], [2.099, 10.404, -13.62], [-1.363, 7.883, -13.488], [0.091, 5.34, -13.474], [3.097, 0.038, -13.471], [1.511, 2.764, -13.386], [4.156, 2.537, -12.658], [1.2, 8.027, -12.6], [-0.377, 10.349, -12.611], [2.579, 5.358, -12.55], [-2.161, 12.904, -12.508], [1.329, 11.428, -12.19], [2.887, 9.176, -12.135], [-0.778, 6.391, -12.011], [0.979, 4.434, -11.837], [3.566, 0.831, -11.731], [0.95, 1.773, -11.449], [0.509, 9.288, -11.202], [1.8, 6.796, -11.139], [-1.307, 11.477, -11.119], [3.564, 3.294, -10.991], [2.115, 10.276, -10.677], [0.272, 5.781, -10.484], [2.531, 1.727, -10.446], [0.007, 2.903, -9.824], [-0.246, 11.564, -9.61], [2.575, 7.247, -9.53], [1.584, 11.488, -9.209], [-0.62, 7.136, -9.148], [1.709, 2.846, -8.994], [1.648, 0.254, -8.99], [3.977, 1.495, -8.996], [-0.635, 4.563, -8.979], [1.8, 8.816, -8.949], [1.614, 5.753, -8.882], [-0.988, 10.071, -8.842], [0.063, 8.666, -8.168], [4.894, 0.03, -8.188], [2.601, 4.321, -8.133], [2.441, 1.453, -7.568], [2.553, 10.028, -7.541], [0.082, 5.734, -7.533], [-1.764, 11.661, -6.778], [0.945, 12.947, -6.788], [3.259, 3.01, -6.76], [0.796, 7.329, -6.754], [0.804, 9.964, -6.735], [3.311, 5.642, -6.736], [0.728, 1.327, -6.732], [-1.472, 8.587, -6.722], [1.015, 4.307, -6.684], [2.52, 7.179, -5.879], [-0.006, 11.511, -5.909], [-0.0, 2.883, -5.891], [2.486, 4.31, -5.296], [0.015, 8.629, -5.316], [4.984, 0.004, -5.326], [-0.761, 4.185, -4.488], [1.743, 5.887, -4.487], [-0.964, 7.194, -4.481], [1.744, 8.504, -4.49], [-0.758, 10.203, -4.507], [1.516, 11.518, -4.497], [-0.756, 12.819, -4.505], [4.218, 1.564, -4.5], [1.515, 2.871, -4.478], [0.0, 5.755, -3.657], [2.492, 10.072, -3.657], [2.492, 1.439, -3.657], [2.492, 7.194, -3.064], [0.0, 11.511, -3.064], [0.0, 2.878, -3.064], [3.249, 8.761, -2.24], [0.757, 7.066, -2.24], [3.471, 5.755, -2.24], [3.249, 0.128, -2.24], [-1.736, 11.382, -2.24], [0.979, 10.072, -2.24], [0.757, 4.445, -2.24], [3.249, 2.75, -2.24], [0.979, 1.439, -2.24], [0.0, 8.633, -1.417], [0.0, 0.0, -1.417], [2.492, 4.316, -1.417], [0.0, 5.755, -0.823], [2.492, 10.072, -0.823], [2.492, 1.439, -0.823], [1.736, 5.627, 0.0], [-0.757, 7.322, 0.0], [1.513, 8.633, 0.0], [-0.757, 9.944, 0.0], [1.736, 11.639, 0.0], [-0.979, 12.95, 0.0], [4.228, 1.311, 0.0], [1.736, 3.006, 0.0], [4.005, 4.316, 0.0], [2.492, 7.194, 0.823], [0.0, 11.511, 0.823], [0.0, 2.878, 0.823], [0.0, 8.633, 1.417], [2.492, 12.95, 1.417], [2.492, 4.316, 1.417], [0.757, 10.2, 2.24], [3.249, 8.505, 2.24], [0.979, 7.194, 2.24], [0.757, 1.567, 2.24], [0.757, 12.821, 2.24], [-1.513, 11.511, 2.24], [3.249, 5.884, 2.24], [0.757, 4.188, 2.24], [3.471, 2.878, 2.24], [2.492, 10.072, 3.064], [2.492, 1.439, 3.064], [0.0, 5.755, 3.064], [2.492, 7.194, 3.657], [0.0, 11.511, 3.657], [0.0, 2.878, 3.657], [-0.736, 7.132, 4.455], [1.732, 8.77, 4.508], [-0.99, 10.102, 4.516], [1.724, 11.374, 4.518], [1.708, 0.09, 4.573], [4.021, 1.408, 4.452], [1.727, 2.684, 4.492], [-0.801, 4.434, 4.388], [1.511, 5.785, 4.443], [-0.008, 8.652, 5.33], [2.444, 12.954, 5.308], [2.514, 4.285, 5.434], [2.48, 10.045, 5.928], [2.442, 1.466, 5.926], [0.017, 5.77, 5.796], [0.943, 4.352, 6.506], [3.319, 5.606, 6.54], [0.988, 12.993, 6.702], [3.261, 2.921, 6.69], [-1.544, 8.599, 6.723], [0.74, 9.914, 6.742], [-1.76, 11.62, 6.883], [0.746, 7.289, 6.862], [0.766, 1.35, 7.028], [-0.041, 3.102, 7.37], [0.032, 11.498, 7.364], [2.498, 6.972, 7.355], [-0.248, 8.447, 8.246], [4.912, 0.031, 8.259], [-1.362, 6.96, 8.829], [0.995, 11.804, 8.927], [0.222, 3.852, 9.009], [-1.352, 9.551, 9.426], [1.148, 8.781, 9.421], [-1.426, 12.341, 9.672], [4.32, 1.343, 9.774], [1.207, 6.394, 9.96], [2.779, 4.053, 9.994], [-0.493, 5.27, 10.295], [2.802, 7.912, 10.369], [2.663, 0.222, 10.362], [0.989, 2.842, 10.373], [1.436, 10.447, 10.404], [-0.996, 10.477, 11.097], [3.478, 2.688, 11.198], [0.562, 7.822, 11.21], [2.001, 5.245, 11.262], [0.109, 0.135, 11.27], [-1.231, 6.645, 11.948], [1.802, 1.484, 11.99], [0.262, 4.053, 12.01], [0.798, 11.864, 11.975], [2.272, 9.273, 12.039], [-1.197, 8.477, 12.312], [2.319, 11.094, 12.334], [0.257, 5.862, 12.402], [1.791, 3.287, 12.417], [3.328, 0.735, 12.399], [0.54, 9.89, 13.152], [2.034, 7.278, 13.151], [0.063, 2.096, 13.171], [-0.918, 12.481, 13.168], [3.526, 4.678, 13.187], [1.651, 12.417, 14.01], [-1.842, 9.84, 13.988], [-0.376, 7.247, 14.002], [2.642, 2.064, 14.033], [1.131, 4.657, 14.028], [0.886, 0.856, 14.837], [-0.108, 11.213, 14.826], [1.376, 8.629, 14.821], [-0.617, 3.447, 14.847], [2.869, 6.042, 14.841], [0.914, 2.688, 15.196], [2.419, 0.094, 15.19], [1.416, 10.447, 15.173], [-0.589, 5.279, 15.198], [2.905, 7.864, 15.183], [2.643, 4.072, 16.016], [4.142, 1.476, 16.004], [-1.834, 11.829, 15.993], [1.148, 6.653, 16.008], [-0.339, 9.237, 15.997], [0.754, 11.797, 16.83], [2.247, 9.207, 16.837], [-1.247, 6.628, 16.857], [1.747, 1.445, 16.84], [0.246, 4.043, 16.854], [-0.01, 0.225, 17.64], [-0.999, 10.584, 17.645], [0.491, 7.999, 17.663], [3.475, 2.83, 17.666], [1.98, 5.418, 17.68], [0.019, 2.065, 18.005], [-0.967, 12.416, 17.991], [0.528, 9.818, 18.002], [3.511, 4.657, 18.032], [2.017, 7.236, 18.029], [1.739, 3.439, 18.837], [3.256, 0.848, 18.814], [2.274, 11.186, 18.816], [0.265, 6.037, 18.866], [-1.221, 8.616, 18.854]]}}, {"contact_face": "(110)", "contact_strains_percent": [7.0, -4.7], "area_angstrom2": 64.5, "formula": "B40Ga60O100V50", "electron_barrier_eV": -0.07, "hole_barrier_eV": 4.69, "interface_energy_J_per_m2": -0.07, "rough_electron_barriers_at_the_semiconductors_upper_and_lower_faces_from_the_field_in_its_middle_eV": [0.09, -0.23], "k_mesh": [6, 2, 1], "largest_force_eV_per_angstrom": 0.106, "relaxation_settled": true, "thickest_mixed_layer_angstrom": 0.0, "contact_atoms": 90, "contact_atoms_over_3.6_angstrom_from_the_semiconductors": 45, "structure_from_the_learned_potential": {"lattice_angstrom": [[4.984, 0.0, 0.0], [-2.492, 12.95, 0.0], [-0.266, 2.795, 37.286]], "species": ["V", "V", "V", "V", "V", "B", "B", "B", "B", "B", "B", "B", "B", "B", "B", "V", "V", "V", "V", "V", "V", "V", "V", "V", "V", "O", "O", "O", "O", "O", "O", "O", "O", "O", "O", "Ga", "Ga", "Ga", "Ga", "Ga", "Ga", "O", "O", "O", "O", "O", "O", "O", "O", "O", "Ga", "Ga", "Ga", "Ga", "Ga", "Ga", "O", "O", "O", "O", "O", "O", "O", "O", "O", "Ga", "Ga", "Ga", "Ga", "Ga", "Ga", "O", "O", "O", "O", "O", "O", "O", "O", "O", "Ga", "Ga", "Ga", "Ga", "Ga", "Ga", "O", "O", "O", "O", "O", "O", "O", "O", "O", "Ga", "Ga", "Ga", "Ga", "Ga", "Ga", "O", "O", "O", "O", "O", "O", "O", "O", "O", "Ga", "Ga", "Ga", "Ga", "Ga", "Ga", "O", "O", "O", "O", "O", "O", "O", "O", "O", "Ga", "Ga", "Ga", "Ga", "Ga", "Ga", "O", "O", "O", "O", "O", "O", "O", "O", "O", "Ga", "Ga", "Ga", "Ga", "Ga", "Ga", "O", "O", "O", "O", "O", "O", "O", "O", "O", "Ga", "Ga", "Ga", "Ga", "Ga", "Ga", "O", "O", "O", "O", "O", "O", "O", "O", "O", "Ga", "Ga", "Ga", "Ga", "Ga", "Ga", "O", "O", "O", "O", "O", "O", "O", "O", "O", "V", "V", "V", "V", "V", "V", "V", "V", "V", "V", "B", "B", "B", "B", "B", "B", "B", "B", "B", "B", "V", "V", "V", "V", "V", "V", "V", "V", "V", "V", "B", "B", "B", "B", "B", "B", "B", "B", "B", "B", "V", "V", "V", "V", "V", "V", "V", "V", "V", "V", "B", "B", "B", "B", "B", "B", "B", "B", "B", "B", "V", "V", "V", "V", "V"], "cartesian_positions_angstrom": [[3.984, 1.104, -15.475], [2.492, 3.698, -15.475], [-0.538, 8.868, -15.403], [-2.025, 11.468, -15.409], [0.98, 6.29, -15.414], [0.731, 2.318, -14.706], [-0.26, 12.685, -14.659], [-0.767, 4.9, -14.667], [1.167, 10.08, -14.608], [2.712, 7.507, -14.595], [0.723, 0.519, -14.299], [4.224, 3.094, -14.295], [2.712, 5.659, -14.262], [-0.326, 10.856, -14.211], [1.178, 8.267, -14.2], [2.478, 1.745, -13.621], [0.989, 4.264, -13.55], [-0.532, 6.846, -13.524], [2.866, 9.528, -13.444], [1.442, 12.074, -13.446], [-0.014, 1.785, -12.63], [1.928, 6.912, -12.598], [3.451, 4.317, -12.604], [-0.968, 12.375, -12.592], [0.247, 9.485, -12.538], [1.787, 3.039, -12.221], [0.296, 5.52, -12.189], [3.289, 0.638, -12.131], [1.848, 10.588, -12.034], [-1.484, 8.595, -11.829], [0.904, 0.771, -11.254], [4.084, 2.952, -11.2], [-0.602, 11.047, -11.17], [3.002, 5.927, -11.152], [0.986, 7.684, -11.062], [2.482, 1.753, -10.667], [2.808, 10.088, -10.459], [-0.172, 6.138, -10.437], [2.345, 7.234, -9.75], [-0.093, 2.974, -9.528], [0.084, 11.563, -9.512], [1.726, 2.896, -9.26], [1.889, 11.493, -9.243], [1.356, 5.804, -9.028], [-0.873, 7.226, -9.023], [1.803, 8.922, -9.013], [3.973, 1.442, -9.031], [-0.839, 4.59, -9.018], [-0.914, 10.082, -8.898], [1.802, 0.165, -8.931], [0.056, 0.035, -8.179], [2.427, 4.385, -8.171], [0.055, 8.654, -8.095], [2.546, 1.407, -7.567], [-0.043, 5.769, -7.545], [2.552, 10.061, -7.503], [3.25, 3.025, -6.847], [0.95, 4.302, -6.823], [0.774, 1.371, -6.834], [0.765, 7.337, -6.794], [0.793, 9.988, -6.778], [3.205, 5.658, -6.78], [-1.704, 11.654, -6.777], [1.031, 12.917, -6.789], [-1.488, 8.627, -6.706], [2.481, 7.202, -5.877], [0.021, 11.52, -5.879], [-0.006, 2.877, -5.901], [2.488, 4.315, -5.313], [-0.018, 8.634, -5.266], [4.989, -0.005, -5.315], [-0.754, 4.194, -4.544], [1.716, 5.881, -4.536], [-0.981, 7.18, -4.509], [1.73, 8.51, -4.52], [-0.76, 10.213, -4.513], [1.523, 11.508, -4.514], [-0.746, 12.84, -4.54], [4.221, 1.57, -4.545], [1.519, 2.874, -4.534], [0.0, 5.755, -3.657], [2.492, 10.072, -3.657], [2.492, 1.439, -3.657], [2.492, 7.194, -3.064], [0.0, 11.511, -3.064], [0.0, 2.878, -3.064], [3.249, 8.761, -2.24], [0.757, 7.066, -2.24], [3.471, 5.755, -2.24], [3.249, 0.128, -2.24], [-1.736, 11.382, -2.24], [0.979, 10.072, -2.24], [0.757, 4.445, -2.24], [3.249, 2.75, -2.24], [0.979, 1.439, -2.24], [0.0, 8.633, -1.417], [0.0, 0.0, -1.417], [2.492, 4.316, -1.417], [0.0, 5.755, -0.823], [2.492, 10.072, -0.823], [2.492, 1.439, -0.823], [1.736, 5.627, 0.0], [-0.757, 7.322, 0.0], [1.513, 8.633, 0.0], [-0.757, 9.944, 0.0], [1.736, 11.639, 0.0], [-0.979, 12.95, 0.0], [4.228, 1.311, 0.0], [1.736, 3.006, 0.0], [4.005, 4.316, 0.0], [2.492, 7.194, 0.823], [0.0, 11.511, 0.823], [0.0, 2.878, 0.823], [0.0, 8.633, 1.417], [2.492, 12.95, 1.417], [2.492, 4.316, 1.417], [0.757, 10.2, 2.24], [3.249, 8.505, 2.24], [0.979, 7.194, 2.24], [0.757, 1.567, 2.24], [0.757, 12.821, 2.24], [-1.513, 11.511, 2.24], [3.249, 5.884, 2.24], [0.757, 4.188, 2.24], [3.471, 2.878, 2.24], [2.492, 10.072, 3.064], [2.492, 1.439, 3.064], [0.0, 5.755, 3.064], [2.492, 7.194, 3.657], [0.0, 11.511, 3.657], [0.0, 2.878, 3.657], [-0.757, 7.074, 4.532], [1.745, 8.753, 4.534], [-0.975, 10.084, 4.539], [1.728, 11.378, 4.53], [1.731, 0.112, 4.534], [3.997, 1.444, 4.52], [1.726, 2.744, 4.52], [-0.749, 4.439, 4.512], [1.517, 5.768, 4.524], [0.004, 8.638, 5.308], [2.478, 12.952, 5.293], [2.497, 4.316, 5.286], [2.497, 10.064, 5.894], [2.472, 1.438, 5.89], [0.01, 5.757, 5.886], [3.274, 5.608, 6.74], [0.979, 4.324, 6.755], [0.783, 9.932, 6.788], [0.733, 1.309, 6.76], [-1.505, 8.637, 6.802], [3.442, 0.007, 6.779], [3.222, 2.993, 6.771], [0.766, 7.314, 6.822], [-1.772, 11.619, 6.829], [2.531, 7.149, 7.521], [-0.012, 11.499, 7.512], [-0.019, 2.896, 7.516], [0.032, 8.601, 8.164], [-0.043, 0.068, 8.142], [2.469, 4.29, 8.132], [-0.679, 10.181, 9.021], [1.769, 5.85, 8.992], [-1.019, 7.19, 9.061], [-0.79, 4.23, 8.974], [1.418, 2.867, 9.005], [4.148, 1.58, 9.024], [1.434, 11.595, 9.056], [1.758, 8.599, 9.11], [-0.855, 12.887, 9.078], [2.527, 10.196, 9.6], [2.436, 1.502, 9.87], [0.037, 5.695, 9.824], [2.499, 7.164, 10.366], [-0.102, 2.891, 10.342], [-0.072, 11.648, 10.381], [0.693, 7.034, 10.947], [3.048, 2.946, 11.09], [-1.806, 11.086, 11.144], [0.548, 4.392, 11.306], [2.942, 0.272, 11.383], [3.302, 5.871, 11.694], [0.387, 1.468, 11.611], [2.528, 8.531, 11.9], [0.542, 10.729, 11.986], [2.186, 4.387, 12.5], [-1.03, 9.754, 12.574], [-2.317, 12.479, 12.575], [3.577, 1.873, 12.614], [0.721, 7.37, 12.683], [3.075, 7.175, 13.336], [-0.364, 4.705, 13.12], [0.054, 12.351, 13.291], [1.498, 9.722, 13.37], [0.982, 1.94, 13.434], [1.317, 5.81, 14.103], [2.779, 3.181, 14.142], [-1.72, 11.002, 14.157], [-0.237, 8.442, 14.206], [4.25, 0.596, 14.232], [1.253, 3.953, 14.463], [-0.216, 6.554, 14.503], [1.742, 11.743, 14.52], [2.72, 1.35, 14.544], [-1.749, 9.166, 14.575], [3.016, 5.19, 15.292], [-0.49, 2.607, 15.323], [-0.004, 10.383, 15.349], [-1.491, 12.961, 15.346], [1.505, 7.788, 15.353], [1.919, 2.623, 16.181], [0.913, 12.964, 16.193], [0.44, 5.198, 16.131], [-1.065, 7.789, 16.18], [2.408, 10.39, 16.183], [0.175, 1.258, 17.002], [-0.828, 11.616, 17.011], [3.675, 3.855, 16.976], [2.177, 6.432, 16.976], [0.672, 9.035, 17.005], [-2.35, 12.374, 17.37], [-0.854, 9.785, 17.367], [3.638, 2.013, 17.353], [2.151, 4.607, 17.33], [0.652, 7.19, 17.351], [0.893, 11.018, 18.185], [2.393, 8.426, 18.161], [1.893, 0.653, 18.179], [0.408, 3.243, 18.154], [-1.084, 5.834, 18.144], [2.812, 3.251, 18.996], [4.296, 0.66, 19.024], [1.322, 5.843, 18.992], [-0.182, 8.438, 19.015], [-1.685, 11.026, 19.03], [1.065, 1.888, 19.826], [0.06, 12.253, 19.845], [-0.42, 4.486, 19.794], [3.067, 7.082, 19.799], [1.561, 9.67, 19.83], [-1.464, 13.008, 20.207], [0.034, 10.421, 20.202], [-0.457, 2.644, 20.173], [3.043, 5.242, 20.152], [1.539, 7.834, 20.172], [1.769, 11.651, 21.04], [-1.709, 9.063, 20.999], [2.778, 1.287, 21.019], [1.3, 3.878, 20.965], [-0.199, 6.475, 20.972]]}, "structure_relaxed_in_r2scan": {"lattice_angstrom": [[4.984, 0.0, 0.0], [-2.492, 12.95, 0.0], [-0.175, 2.731, 37.323]], "species": ["V", "V", "V", "V", "V", "B", "B", "B", "B", "B", "B", "B", "B", "B", "B", "V", "V", "V", "V", "V", "V", "V", "V", "V", "V", "O", "O", "O", "O", "O", "O", "O", "O", "O", "O", "Ga", "Ga", "Ga", "Ga", "Ga", "Ga", "O", "O", "O", "O", "O", "O", "O", "O", "O", "Ga", "Ga", "Ga", "Ga", "Ga", "Ga", "O", "O", "O", "O", "O", "O", "O", "O", "O", "Ga", "Ga", "Ga", "Ga", "Ga", "Ga", "O", "O", "O", "O", "O", "O", "O", "O", "O", "Ga", "Ga", "Ga", "Ga", "Ga", "Ga", "O", "O", "O", "O", "O", "O", "O", "O", "O", "Ga", "Ga", "Ga", "Ga", "Ga", "Ga", "O", "O", "O", "O", "O", "O", "O", "O", "O", "Ga", "Ga", "Ga", "Ga", "Ga", "Ga", "O", "O", "O", "O", "O", "O", "O", "O", "O", "Ga", "Ga", "Ga", "Ga", "Ga", "Ga", "O", "O", "O", "O", "O", "O", "O", "O", "O", "Ga", "Ga", "Ga", "Ga", "Ga", "Ga", "O", "O", "O", "O", "O", "O", "O", "O", "O", "Ga", "Ga", "Ga", "Ga", "Ga", "Ga", "O", "O", "O", "O", "O", "O", "O", "O", "O", "Ga", "Ga", "Ga", "Ga", "Ga", "Ga", "O", "O", "O", "O", "O", "O", "O", "O", "O", "V", "V", "V", "V", "V", "V", "V", "V", "V", "V", "B", "B", "B", "B", "B", "B", "B", "B", "B", "B", "V", "V", "V", "V", "V", "V", "V", "V", "V", "V", "B", "B", "B", "B", "B", "B", "B", "B", "B", "B", "V", "V", "V", "V", "V", "V", "V", "V", "V", "V", "B", "B", "B", "B", "B", "B", "B", "B", "B", "B", "V", "V", "V", "V", "V"], "cartesian_positions_angstrom": [[3.954, 1.127, -15.522], [2.453, 3.718, -15.525], [-0.563, 8.894, -15.462], [-2.053, 11.488, -15.463], [0.955, 6.31, -15.476], [0.702, 2.321, -14.758], [-0.283, 12.691, -14.713], [-0.788, 4.896, -14.729], [1.158, 10.087, -14.673], [2.71, 7.513, -14.666], [0.688, 0.518, -14.354], [4.18, 3.096, -14.357], [2.688, 5.668, -14.319], [-0.345, 10.871, -14.268], [1.164, 8.276, -14.272], [2.438, 1.734, -13.675], [0.944, 4.24, -13.613], [-0.532, 6.817, -13.61], [2.856, 9.485, -13.528], [1.408, 12.079, -13.533], [0.024, 1.81, -12.668], [2.016, 6.958, -12.635], [3.495, 4.364, -12.64], [-0.934, 12.405, -12.607], [0.347, 9.606, -12.586], [1.793, 3.074, -12.251], [0.279, 5.531, -12.223], [3.273, 0.649, -12.193], [1.991, 10.715, -12.101], [-1.415, 8.649, -11.884], [0.915, 0.792, -11.24], [4.096, 2.954, -11.196], [-0.464, 11.077, -11.166], [3.026, 5.988, -11.114], [1.052, 7.719, -11.055], [2.46, 1.843, -10.788], [2.944, 10.069, -10.566], [-0.156, 6.289, -10.543], [2.344, 7.209, -9.711], [-0.099, 2.959, -9.536], [0.125, 11.558, -9.488], [1.726, 2.856, -9.229], [1.911, 11.44, -9.127], [1.352, 5.777, -8.995], [-0.851, 7.201, -8.988], [1.791, 8.847, -8.905], [4.01, 1.434, -8.953], [-0.857, 4.529, -8.933], [-0.9, 10.06, -8.904], [1.812, 0.114, -8.852], [0.069, 0.031, -8.162], [2.41, 4.365, -8.176], [0.058, 8.64, -8.079], [2.556, 1.4, -7.585], [-0.06, 5.751, -7.582], [2.538, 10.068, -7.554], [3.227, 3.004, -6.768], [0.952, 4.3, -6.779], [0.793, 1.349, -6.765], [0.737, 7.313, -6.734], [0.79, 9.974, -6.721], [3.201, 5.653, -6.74], [-1.714, 11.63, -6.716], [1.032, 12.926, -6.723], [-1.496, 8.64, -6.674], [2.474, 7.206, -5.888], [0.018, 11.515, -5.88], [-0.012, 2.87, -5.902], [2.485, 4.314, -5.327], [-0.019, 8.634, -5.278], [4.992, -0.008, -5.318], [-0.76, 4.19, -4.506], [1.725, 5.878, -4.495], [-0.987, 7.188, -4.47], [1.724, 8.502, -4.481], [-0.753, 10.206, -4.468], [1.518, 11.514, -4.47], [-0.752, 12.829, -4.493], [4.23, 1.567, -4.498], [1.512, 2.882, -4.489], [0.0, 5.755, -3.657], [2.492, 10.072, -3.657], [2.492, 1.439, -3.657], [2.492, 7.194, -3.064], [0.0, 11.511, -3.064], [0.0, 2.878, -3.064], [3.249, 8.761, -2.24], [0.757, 7.066, -2.24], [3.471, 5.755, -2.24], [3.249, 0.128, -2.24], [-1.736, 11.382, -2.24], [0.979, 10.072, -2.24], [0.757, 4.445, -2.24], [3.249, 2.75, -2.24], [0.979, 1.439, -2.24], [0.0, 8.633, -1.417], [0.0, 0.0, -1.417], [2.492, 4.316, -1.417], [0.0, 5.755, -0.823], [2.492, 10.072, -0.823], [2.492, 1.439, -0.823], [1.736, 5.627, 0.0], [-0.757, 7.322, 0.0], [1.513, 8.633, 0.0], [-0.757, 9.944, 0.0], [1.736, 11.639, 0.0], [-0.979, 12.95, 0.0], [4.228, 1.311, 0.0], [1.736, 3.006, 0.0], [4.005, 4.316, 0.0], [2.492, 7.194, 0.823], [0.0, 11.511, 0.823], [0.0, 2.878, 0.823], [0.0, 8.633, 1.417], [2.492, 12.95, 1.417], [2.492, 4.316, 1.417], [0.757, 10.2, 2.24], [3.249, 8.505, 2.24], [0.979, 7.194, 2.24], [0.757, 1.567, 2.24], [0.757, 12.821, 2.24], [-1.513, 11.511, 2.24], [3.249, 5.884, 2.24], [0.757, 4.188, 2.24], [3.471, 2.878, 2.24], [2.492, 10.072, 3.064], [2.492, 1.439, 3.064], [0.0, 5.755, 3.064], [2.492, 7.194, 3.657], [0.0, 11.511, 3.657], [0.0, 2.878, 3.657], [-0.758, 7.077, 4.479], [1.725, 8.767, 4.474], [-0.989, 10.085, 4.484], [1.728, 11.393, 4.486], [1.718, 0.126, 4.495], [3.989, 1.444, 4.481], [1.725, 2.75, 4.482], [-0.765, 4.444, 4.471], [1.502, 5.764, 4.485], [-0.012, 8.647, 5.304], [2.467, 12.965, 5.316], [2.485, 4.318, 5.316], [2.471, 10.083, 5.888], [2.446, 1.456, 5.909], [-0.013, 5.762, 5.898], [3.23, 5.625, 6.674], [0.941, 4.32, 6.718], [0.742, 9.964, 6.716], [0.696, 1.337, 6.734], [-1.544, 8.644, 6.71], [3.421, 0.018, 6.736], [3.185, 3.018, 6.731], [0.738, 7.357, 6.736], [-1.788, 11.653, 6.762], [2.492, 7.153, 7.491], [-0.041, 11.522, 7.517], [-0.084, 2.927, 7.558], [-0.027, 8.603, 8.147], [-0.066, 0.116, 8.167], [2.381, 4.34, 8.199], [-0.722, 10.207, 8.923], [1.61, 5.92, 8.902], [-1.114, 7.239, 8.939], [-0.858, 4.271, 8.951], [1.386, 2.885, 8.989], [4.1, 1.616, 8.984], [1.422, 11.61, 8.999], [1.7, 8.674, 9.034], [-0.857, 12.898, 9.039], [2.517, 10.228, 9.581], [2.386, 1.517, 9.957], [-0.227, 5.747, 10.031], [2.311, 7.213, 10.246], [-0.104, 2.94, 10.352], [-0.052, 11.67, 10.38], [0.543, 7.203, 10.904], [3.08, 2.932, 11.096], [-1.768, 11.089, 11.085], [0.505, 4.449, 11.322], [3.062, 0.235, 11.352], [3.195, 5.961, 11.342], [0.53, 1.492, 11.498], [2.54, 8.517, 11.91], [0.578, 10.628, 11.882], [2.302, 4.408, 12.478], [-0.982, 9.718, 12.542], [-2.318, 12.441, 12.535], [3.682, 1.866, 12.629], [0.841, 7.332, 12.682], [3.17, 7.122, 13.26], [-0.282, 4.529, 13.31], [0.14, 12.366, 13.312], [1.55, 9.733, 13.364], [1.057, 1.904, 13.435], [1.43, 5.782, 14.096], [2.871, 3.152, 14.143], [-1.648, 10.987, 14.121], [-0.166, 8.395, 14.174], [4.336, 0.57, 14.23], [1.361, 3.928, 14.465], [-0.132, 6.514, 14.461], [1.814, 11.722, 14.492], [2.81, 1.35, 14.542], [-1.683, 9.14, 14.546], [3.115, 5.144, 15.295], [-0.397, 2.565, 15.324], [0.069, 10.35, 15.324], [-1.401, 12.92, 15.323], [1.584, 7.751, 15.332], [1.996, 2.606, 16.171], [0.979, 12.944, 16.177], [0.518, 5.184, 16.123], [-0.996, 7.767, 16.146], [2.465, 10.369, 16.157], [0.249, 1.213, 16.992], [-0.76, 11.576, 16.993], [3.751, 3.808, 16.975], [2.255, 6.393, 16.965], [0.743, 8.995, 16.983], [-2.279, 12.345, 17.345], [-0.79, 9.755, 17.338], [3.71, 1.98, 17.341], [2.227, 4.574, 17.32], [0.721, 7.161, 17.327], [0.97, 10.965, 18.162], [2.47, 8.377, 18.142], [1.972, 0.601, 18.163], [0.489, 3.192, 18.145], [-1.006, 5.784, 18.135], [2.877, 3.224, 18.986], [4.362, 0.635, 19.006], [1.387, 5.816, 18.973], [-0.12, 8.412, 18.99], [-1.619, 11.0, 19.006], [1.137, 1.839, 19.814], [0.134, 12.204, 19.826], [-0.348, 4.437, 19.784], [3.139, 7.034, 19.783], [1.638, 9.623, 19.811], [-1.393, 12.969, 20.182], [0.104, 10.382, 20.175], [-0.387, 2.604, 20.154], [3.11, 5.204, 20.135], [1.608, 7.795, 20.147], [1.853, 11.591, 21.017], [-1.627, 9.005, 20.983], [2.854, 1.229, 21.004], [1.374, 3.821, 20.958], [-0.126, 6.416, 20.962]]}}], "notes_on_the_results": {"notes": ["in cells 1 and 2 the two interfaces together hold much more O than the semiconductor's formula gives, as the search could add and remove atoms; a real contact with less O to draw on could have another barrier", "at electron barriers under 0.27 eV the Fermi level is inside r²SCAN's own conduction band, whose electrons may hold the barrier up", "a negative interface energy may mean that the two crystals gain by reacting, or may come from where a free chemical potential was put in its range. The barrier is that of the arrangements found, and another search could give a different one", "the search could add or remove atoms at the chemical potentials given, as if from a reservoir, and the interface energy includes what that gained; had the two crystals been their only source, with pure elements left over, the same cells would give 3.17 J/m², or less if those elements reacted in turn"]}, "run_times": ["structure search with the learned potential PET-MAD, 2 runs (234 to 250 atoms): 1,462 to 1,476 s each on 16 vCPUs (AMD EPYC).", "r²SCAN relaxation in our DFT code, 2 runs (234 to 250 atoms): 926 to 1,087 s each on 16 vCPUs (AMD EPYC).", "r²SCAN single point in our DFT code (234 atoms): 1,565 s on 16 vCPUs (AMD EPYC).", "r²SCAN single point in our DFT code (250 atoms): 660 s on 16 vCPUs (AMD EPYC)."]}